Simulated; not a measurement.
{"formula": "Ca2Pd6Ge", "space_group": "P-3m1", "property": "electric field gradients and quadrupole couplings", "method": {"name": "r²SCAN", "program": "our DFT code", "known_error": "In our tests on 74 crystals, 83 quadrupole couplings of various elements lay typically 10% from the measured ones, and within 25% four times in five, though small ones can be far off."}, "notes": ["The gradients are for atoms at rest. Vzz is the tensor's principal value of largest size. A coupling is the size of eQVzz/h, for the isotope's tabulated quadrupole moment Q (Stone, IAEA, INDC(NDS)-0833, 2021).", "The gradient at Pd is what is left of large parts that cancel. In our repeats of gradients over 0.3 × 10²¹ V/m² that passed our other checks, our DFT code's and VASP's sizes differed by over a quarter at 3 of 36 sites of Pd and 12 of 55 of Pt."], "caution": "Some of these results are doubtful; see the notes after them.", "structure": {"cell": {"a": 5.694, "c": 5.738}, "sites": [["Ca", "2d", "1/3", "2/3", 0.1702], ["Pd", "6i", 0.1716, 0.8284, 0.6929], ["Ge", "1a", 0, 0, 0]], "relaxed_in": "r²SCAN", "starting_structure": "a calculated one from the Alexandria database"}, "values": {"sites": {"Ca": {"Vzz_1e21_V_per_m2": 0.4, "asymmetry": 0.0, "Vzz_axis": "along c", "isotope": "43Ca", "quadrupole_coupling_size_MHz": 0.396, "highest_NQR_line_MHz": 0.085}, "Pd": {"Vzz_1e21_V_per_m2": -8.53, "asymmetry": 0.32, "isotope": "105Pd", "quadrupole_coupling_size_MHz": 136, "highest_NQR_line_MHz": 40.0}, "Ge": {"Vzz_1e21_V_per_m2": -8.15, "asymmetry": 0.0, "isotope": "73Ge", "quadrupole_coupling_size_MHz": 38.6, "highest_NQR_line_MHz": 6.44}}}, "ground_state": {"method": "r²SCAN", "program": "our DFT code", "energy_above_hull_meV_per_atom": 54, "magnetic_order": "none"}, "notes_on_the_results": {"notes": ["At Pd and Ge, a coarser mesh of k-points may change the gradient by up to a quarter, or by 0.04 × 10²¹ V/m² where it is small.", "The remaining notes are on the crystal's structure and ground state.", "The crystal lies 54 meV per atom above another structure of this formula, one built by analogy with a form of Ca₂Pd₆Si, in space group R-3m."]}, "run_times": {"this_property": ["Our DFT code, r²SCAN single point with electric field gradients, 2 runs (9 atoms): 14 s (11×11×11 k-mesh) and 23 s (3,150 k-points) on 16 vCPUs (Intel Xeon)."]}}